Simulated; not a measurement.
{"formula": "KGd2CuS4", "space_group": "Cmcm", "property": "lattice thermal conductivity", "of": {"temperature_K": 300}, "method": {"name": "the phonons' Boltzmann equation with three-phonon, four-phonon and isotope scattering but none by spins, and wave-like tunnelling between branches, on forces from r²SCAN", "program": "The DFT code, phono3py 4.13 and FourPhonon 1.3, with our own scripts for the force constants", "known_error": "In our test of r²SCAN near 300 K on 44 crystals that are bonded in three dimensions, it lay typically 13% above single crystals' measured values and 50% above polycrystals', and one in ten was off by a factor of 2. None of those was a metal or a magnet, or held hydrogen."}, "notes": ["The crystal is taken as perfectly ordered, and any mixing of its elements on one kind of site, as in a solid solution, would usually lower the conductivity, and greatly if their masses differ widely.", "The conductivity is a mean over directions, for the perfect lattice as it is at 0 K, whether or not that survives to this temperature.", "The force constants were fitted to the forces in 86 randomly displaced supercells, with Born charges found by perturbation theory with PBEsol, on the crystal as relaxed in that.", "The forces are those of the antiferromagnetic state that was calculated, at 0 K. Heat that the spins carry is left out, and so is their scattering of phonons. That scattering would lower the lattice's part, above all where the spins are disordered. In our test at 300 K, MnF₂, MnO and MnTe, and NiO and Fe₂O₃ with a U, came out at 0.7 to 1.4 times their measured conductivities, but Cr₂O₃ at 3.4 times.", "The strongest bonds set the cubic forces' share, which says little of a loosely held atom.", "The carriers' medians are weighted by the heat that each mode carries, and that of the free path needn't be the product of the other two. These medians follow whichever modes still carry the heat, so more scattering can raise them.", "The carriers' speed along a direction is only its part that way, and the figures that name no direction are of the mean.", "Branches are counted from the lowest at each wavevector.", "The phonons' mesh has 750 wavevectors, and a listed mode's share of the heat is that of all its equivalent wavevectors together. The modes nearest Γ also stand for the longer waves that the mesh misses, so their shares, and those of the lowest frequencies, depend on the mesh.", "Tunnelling between branches is in the conductivity, and is left out of the shares of the heat and of the medians.", "An element's sites are numbered in the order in which the structure lists them.", "The heat capacity and the diffusivity too are the vibrations' alone.", "Wavevectors q are in the reciprocal axes of the conventional cell.", "The remaining notes are on the crystal's structure and ground state.", "The gap in r²SCAN is typically 20 to 30% too narrow, by our tests.", "r²SCAN can choose the wrong magnetic order, or give one to a crystal that really has none."], "structure": {"cell": {"a": 3.986, "b": 13.591, "c": 13.768}, "sites": [["K", "4c", 0, 0.1078, 0.25], ["Gd", "8f", 0, 0.3655, 0.0623], ["Cu", "4c", 0, 0.8366, 0.25], ["S", "4a", 0, 0, 0], ["S", "4c", 0, 0.4293, 0.25], ["S", "8f", 0, 0.263, 0.6127]], "relaxed_in": "r²SCAN", "starting_structure": "a calculated one from the Materials Project"}, "values": {"conductivity_W_per_m_K": 3.0, "conductivity_by_axis_W_per_m_K": {"a": 4.5, "b": 2.1, "c": 2.4}, "isotopically_pure_conductivity_W_per_m_K": 3.0, "conductivity_in_100_nm_grains_W_per_m_K": 2.0, "conductivity_by_axis_within_one_100_nm_grain_W_per_m_K": {"a": 3.3, "b": 1.2, "c": 1.5}, "frequency_below_which_heat_is_carried_in_100_nm_grains_cm-1": {"50%": 56, "90%": 103}, "percent_of_heat_by_the_lowest_three_branches_in_100_nm_grains": 53, "lattice_thermal_diffusivity_mm2_per_s": 1.8, "isochoric_heat_capacity_MJ_per_m3_K": 1.66, "heat_carriers": {"median_free_path_nm": 36, "median_speed_km_per_s": 2.2, "median_lifetime_ps": 16, "percent_of_heat_capacity_that_carries_half_the_heat": 0.96}, "heat_carriers_along_the_best_direction": {"median_speed_km_per_s": 1.6, "median_lifetime_ps": 14, "percent_of_heat_capacity_that_carries_half_the_heat": 1.2}, "heat_carriers_along_the_worst_direction": {"median_speed_km_per_s": 1.6, "median_lifetime_ps": 25, "percent_of_heat_capacity_that_carries_half_the_heat": 0.24}, "frequency_below_which_heat_is_carried_cm-1": {"50%": 47, "90%": 91}, "percent_of_heat_by_frequency_cm-1": {"0 to 20": 11, "20 to 40": 31, "40 to 60": 28, "60 to 80": 16, "80 to 100": 7, "100 to 120": 2, "120 to 140": 1, "over 140": 4}, "percent_of_heat_by_branch": {"1": 24, "2": 22, "3": 18, "4": 9, "5": 8, "6": 3, "7 to 48": 17}, "modes_that_carry_the_most_heat": [{"branch": 3, "at": "q = (0, 1/5, 0)", "equivalent_wavevectors": 2, "frequency_cm-1": 20, "speed_km_per_s": 4.0, "lifetime_ps": 98, "percent_of_heat": 2.9}, {"branch": 3, "at": "q = (0, 0, 1/5)", "equivalent_wavevectors": 2, "frequency_cm-1": 22, "speed_km_per_s": 4.3, "lifetime_ps": 76, "percent_of_heat": 2.6}, {"branch": 3, "at": "q = (1/15, 0, 0)", "equivalent_wavevectors": 2, "frequency_cm-1": 27, "speed_km_per_s": 4.8, "lifetime_ps": 44, "percent_of_heat": 2.2}, {"branch": 2, "at": "q = (1/15, 1/5, 0)", "equivalent_wavevectors": 4, "frequency_cm-1": 19, "speed_km_per_s": 2.5, "lifetime_ps": 96, "percent_of_heat": 2.0}, {"branch": 2, "at": "q = (1/15, 0, 1/5)", "equivalent_wavevectors": 4, "frequency_cm-1": 21, "speed_km_per_s": 2.8, "lifetime_ps": 72, "percent_of_heat": 1.9}, {"branch": 1, "at": "q = (0, 1/5, 1/5)", "equivalent_wavevectors": 4, "frequency_cm-1": 16, "speed_km_per_s": 2.2, "lifetime_ps": 110, "percent_of_heat": 1.8}, {"branch": 3, "at": "q = (0, 1/5, 1/5)", "equivalent_wavevectors": 4, "frequency_cm-1": 29, "speed_km_per_s": 3.8, "lifetime_ps": 35, "percent_of_heat": 1.7}, {"branch": 2, "at": "q = (1/15, 1/5, 1/5)", "equivalent_wavevectors": 8, "frequency_cm-1": 24, "speed_km_per_s": 2.6, "lifetime_ps": 39, "percent_of_heat": 1.6}], "heat_capacity_weighted_anharmonic_linewidth_percent_of_frequency": 2.1, "cubic_forces_at_classical_thermal_displacements_percent_of_harmonic": 20, "four_phonon_percent_of_heat_carrying_phonons_scattering": 13, "tunnelling_percent_of_conductivity": 5}, "ground_state": {"method": "r²SCAN", "program": "dft", "energy_above_hull_meV_per_atom": 0, "magnetic_order": "antiferromagnetic"}, "notes_on_the_results": {"notes": ["The conductivity would be 17% higher without four-phonon scattering, and 1% lower in the relaxation-time approximation.", "Our own correction for the longest sound waves, which phono3py's mesh samples poorly, gives 11% of the conductivity.", "The grains' walls are taken to scatter every phonon. The conductivity in grains includes 0.15 W/(m K) of tunnelling, which was calculated again with the walls' scattering added to the modes' widths. The values by axis within one grain include tunnelling.", "Tunnelling isn't calculated again for the mean values without four-phonon scattering and with one isotope of each element, but is held at 0.15 W/(m K).", "By the fitted force constants, the lowest optical mode at Γ is 36 cm⁻¹, moving the atoms mostly along b, with 65% of its kinetic energy on Gd and 25% on S (12% on S1 and 11% on S3); and the lowest mode of the waves that double the cell, at q = (0, 0, 1/2), is 25 cm⁻¹, moving the atoms mostly along b, with 62% of its kinetic energy on Gd and 23% on S (11% on S3). Under 40 cm⁻¹ the fit can be off by tens of cm⁻¹, and can hide a weak instability. A mode can be low because its atoms are heavy, so these shares needn't show which atom is held most loosely.", "A separate calculation of its harmonic spectrum, by frozen waves, found no imaginary mode at its own wavevectors."]}, "run_times": {"this_property": ["Drawing of randomly displaced supercells: 1 s on 4 vCPUs (AMD EPYC).", "r²SCAN single point, 90 runs (spin-polarised): from 26 s (48 atoms, 2×2×2 k-mesh) to 2.5 min (80 atoms, 16 k-points) on 16 vCPUs (AMD EPYC), summing to 88 min.", "PBEsol single point (16 atoms, 24 k-points, spin-polarised): 23 s on 4 vCPUs (AMD EPYC).", "PBEsol single point, 2 runs (16 atoms, spin-polarised): 16 s (160 k-points) and 22 s (180 k-points) on 16 vCPUs (AMD EPYC).", "PBEsol relaxation (16 atoms, 24 k-points, spin-polarised, 6 steps): 35 s on 4 vCPUs (AMD EPYC).", "PBEsol relaxation (16 atoms, 80 k-points, spin-polarised, 2 steps): 15 s on 16 vCPUs (AMD EPYC).", "PBEsol single point with band energies, 2 runs (16 atoms, 180 k-points, spin-polarised): 23 s (bands at 8 k-points) and 35 s (bands at 84 k-points) on 16 vCPUs (AMD EPYC).", "PBEsol DFPT permittivity and Born charges with their ground state (16 atoms, 80 k-points, further k-points of its own for the field's response, spin-polarised): 2.0 min on 16 vCPUs (AMD EPYC).", "phono3py and FourPhonon, phonon Boltzmann transport with three-phonon scattering and randomly sampled four-phonon processes, after a fit of force constants to given forces (16 atoms, 750 three-phonon q-points): 8.3 min on 16 vCPUs (AMD EPYC).", "Together these used 27 vCPU-hours."]}}